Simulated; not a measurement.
{"formula": "V9Mo", "space_group": "C2/m", "property": "relaxed structure and formation energy", "method": {"name": "r²SCAN", "program": "dft", "known_error": "On magnetic metals in our tests, it missed measured formation enthalpies by 0.08 eV per atom and volumes by 2% on average. Its competing phases and elements may have used any of our builds. Put on one zero, their energies agreed within 0.13 meV per atom in nine of ten, but about one magnetic run in fifty ended in another state."}, "notes": ["A learned potential took the relaxation's first steps, and DFT finished it. No distortion of lower symmetry was looked for, except any that an order of spins or orbitals brings, so the crystal may be unstable against one.", "The hull is built from a list of measured and predicted phases of these elements, in the same method. Most of those were relaxed by a learned potential and then loosely by DFT, which in a few left the potential's cell as it was.", "In our tests the cohesive energies of 22 transition metals missed by 0.4 eV per atom on average, and a compound carries its elements' errors in proportion.", "The states at the Fermi level are averaged over about 0.1 eV.", "A label such as V1 counts that element's sites, in the structure's order.", "The formation energy is relative to bcc V and bcc Mo.", "Our list of phases has no other structure of this formula, so none was compared.", "r²SCAN can give a metal moments that are too large, or that the real one lacks, and can choose the wrong order."], "structure": {"cell": {"a": 12.225, "b": 4.254, "c": 5.313, "beta": 98.01}, "sites": [["V", "2a", 0, 0, 0], ["V", "4i", 0.2017, 0, 0.4044], ["V", "4i", 0.2019, 0, 0.9064], ["V", "4i", 0.3984, 0, 0.8079], ["V", "4i", 0.3996, 0, 0.3023], ["Mo", "2c", 0, 0, 0.5]], "relaxed_in": "r²SCAN", "before_relaxation": {"source": "a guess, made by putting other elements into another crystal's structure, and relaxing or resizing it with learned potentials", "space_group": "C2/m", "cell": {"a": 12.32, "b": 4.264, "c": 5.176, "beta": 97.57}, "sites": [["V", "2a", 0, 0, 0], ["V", "4i", 0.2013, 0, 0.4013], ["V", "4i", 0.2018, 0, 0.9054], ["V", "4i", 0.3976, 0, 0.8067], ["V", "4i", 0.3997, 0, 0.2994], ["Mo", "2c", 0, 0, 0.5]]}}, "values": {"formation_energy_eV_per_atom": null, "energy_above_hull_meV_per_atom": 6, "cohesive_energy_eV_per_atom": 4.81, "band_gap_eV": 0.0, "states_at_fermi_level_per_eV_per_atom": 1.11, "unenhanced_sommerfeld_coefficient_mJ_per_K2_per_mol_of_atoms": 2.61, "density_g_per_cm3": 6.73, "volume_Å3_per_atom": 13.68, "magnetic_order": "antiferromagnetic", "kind_of_order_is_decided_in_this_method": true, "net_moment_μB_per_formula_unit": 0.0, "dimensions_of_bonding": 3, "is_polar": false, "nearest_neighbours_Å": {"V–V": 2.53, "V–Mo": 2.59}, "neighbours": {"V1": "12 V (6 at 2.58 to 2.60 and 6 at 3.03 to 3.04 Å) and 2 Mo at 2.66 Å", "V2": "13 V (7 at 2.55 to 2.67 and 6 at 2.99 to 3.04 Å) and 1 Mo at 2.59 Å", "V3": "13 V at 2.53 to 3.03 Å and 1 Mo at 3.04 Å", "V4": "12 V at 2.53 to 2.99 Å and 2 Mo at 3.05 Å", "V5": "12 V at 2.55 to 3.03 Å and 2 Mo at 2.60 Å", "Mo": "14 V (8 at 2.59 to 2.66 and 6 at 3.04 to 3.05 Å)"}, "lowest_mixture_of_other_formulas": [{"formula": "V14Mo", "space_group": "P-1", "share_of_atoms": 0.9, "formation_energy_eV_per_atom": null, "structure_is_from": "our own calculations"}, {"formula": "V3Mo2", "space_group": "R-3m", "share_of_atoms": 0.1, "formation_energy_eV_per_atom": null, "structure_is_by_analogy": true}], "energy_above_that_mixture_meV_per_atom": 6}, "notes_on_the_results": {"notes": ["The relaxed crystal is itself among the listed phases, one built by analogy with a form of V₄W₅Mo."]}, "run_times": {"relaxation_and_ground_state": ["The learned potential PET-OMat, first guess at the structure, which DFT may not use (10 atoms): 9 s on 4 vCPUs (AMD EPYC).", "r²SCAN single point, 2 runs (10 atoms): 9 s (240 k-points, light settings) and 20 s (72 k-points, spin-polarised) on 4 vCPUs (AMD EPYC).", "r²SCAN single point, 16 runs: from 8 s (10 atoms, 288 k-points, spin-polarised, light settings) to 69 s (10 atoms, 768 k-points, spin-polarised) on 16 vCPUs (AMD EPYC), summing to 6.2 min.", "r²SCAN relaxation, 7 runs: from 24 s (10 atoms, 768 k-points, 5 steps) to 3.0 min (10 atoms, 768 k-points, spin-polarised, 9 steps) on 16 vCPUs (AMD EPYC), summing to 9.0 min.", "r²SCAN single point (10 atoms, 240 k-points, spin-polarised, light settings): 84 s on 16 vCPUs (AMD EPYC).", "r²SCAN single point, 13 runs (spin-polarised): from 9 s (10 atoms, 240 k-points, light settings) to 46 s (10 atoms, 672 k-points) on 16 vCPUs (AMD EPYC), summing to 4.3 min.", "r²SCAN single point (10 atoms, 72 k-points, spin-polarised): 23 s on 4 vCPUs (AMD EPYC).", "r²SCAN relaxation, 5 runs (spin-polarised): from 56 s (10 atoms, 672 k-points, 4 steps) to 1.8 min (20 atoms, 384 k-points, 6 steps) on 16 vCPUs (AMD EPYC), summing to 6.9 min.", "r²SCAN single point with band energies (20 atoms, 384 k-points, bands at 257 k-points, spin-polarised): 1.8 min on 16 vCPUs (AMD EPYC).", "Together these used 8.0 vCPU-hours."]}}